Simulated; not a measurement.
{"molecule": "RuCl2", "what": "The cross section and rate for the ionisation of ruthenium dichloride by electrons, with its polarisability, in the gas", "formula": "Cl2Ru", "about": "Each species is calculated as one molecule in vacuum, in its lowest form found. Molecules are chosen to fill series, and some have never been made.", "series": ["The ions of MCl2, in the gas", "The ions of RuClX, in the gas", "The ions of RuX2, in the gas", "The ions of RuOₙCl2, in the gas", "The ions of RuCp₂₋ₙClₙ, in the gas", "The ions of Ru(allyl)₂₋ₙClₙ, in the gas", "The ions of RuHₙCl2, in the gas", "The ions of RuH₂₋ₙClₙ, in the gas", "The ions of RuMe₂₋ₙClₙ, in the gas", "The ions of RuFₙCl2, in the gas", "The ions of RuF₂₋ₙClₙ, in the gas", "The ions of RuClₙ, in the gas", "The ions of RuCl2Brₙ, in the gas", "The ions of RuCl₂₋ₙBrₙ, in the gas", "The ions of RuCl₂₋ₙ(NH2)ₙ, in the gas", "The ions of RuCl₂₋ₙ(OH)ₙ, in the gas", "The ions of RuCl2(CO)ₙ, in the gas"], "method": {"structure": "The lowest form found of the neutral, a quintet, from starts that the learned potential OrbMol-v2 proposed. It was relaxed in ωB97X-D3(BJ), in PySCF.", "cross_section": "The binary-encounter-Bethe (BEB) model of Kim and Rudd (Phys. Rev. A 50, 3954), a formula with no fitted constant, on the binding and kinetic energies of Hartree–Fock orbitals from PySCF 2.15.1. Those are in def2-TZVP. The level with the largest share (100%) of the orbital that ωB97X-D3(BJ)'s ion lacks is moved to ωB97M-V's vertical ionisation energy, as is any that lies above that, and the others keep Hartree–Fock's energies, which are often too deep. The rates depend strongly on those levels, so they're rougher than the peak. It's the total over all the ions that a collision gives, but leaves out excitation followed by autoionisation. Orbitals of like energies are listed together. Atoms beyond Ne have that basis uncontracted, and SBKJC core potentials, after Huo and Kim (Chem. Phys. Lett. 319, 576). Ionisation from those cores is left out.", "on_G₀W₀'s_levels": "The same sum, on ωB97X-D3(BJ)'s orbitals in that basis, with their binding energies from PySCF's G₀W₀ (density-fitted, by analytic continuation), and with no level moved. Each estimates a band of the photoelectron spectrum, without spin–orbit coupling, though beyond about 20 eV a real band often breaks up into satellites. Levels that DFT puts deeper than 40 eV only keep DFT's energies, and are marked so. A level's make-up is Löwdin's, in the free atoms' orbitals. Each spin has levels of its own, which only roughly stand for the ion's multiplets.", "dipole_and_polarisability": "ωB97M-V without its VV10 term, in PySCF, with all electrons in x2c-TZVPPall and diffuse functions. The polarisability is the electronic part alone, from the dipole in small static fields."}, "checks_against_measurements": ["On 1 measured peak cross section of a transition metal's compound, BEB on Hartree–Fock's levels is off by 0.30 Å² (2.0%), but that is too few to judge. BEB on G₀W₀'s levels is off by 9.7%.", "The rates, and the cross sections away from the peak, aren't checked.", "On 23 measured first photoelectron bands of transition metals' compounds (mostly closed shells), G₀W₀ is off by a mean of 0.25 eV (2.6%) and at most 0.7 eV, which passes the limit of 5% that was set beforehand. Their deeper levels aren't checked.", "On 16 measured polarisabilities (of hydrides, halides, three metallocenes and OsO4), ωB97M-V is off by a mean of 0.31 Å³ (3.6%), which passes the limit of 6% that was set beforehand, as do its trends. It had no case like this one, so this counts as unchecked."], "vertical_ionisation_energy_eV": {"ωB97M-V": 10.28, "PBE0-D3(BJ)": 9.93, "r²SCAN-D4": 9.69, "B2GP-PLYP-D3(BJ)": 9.98, "CCSD(T)": 9.99}, "Hartree–Fock_orbitals_[binding_eV,kinetic_eV,electrons]": [[11.7, 34.5, 3], [12.2, 21.9, 2], [12.7, 22.5, 4], [12.7, 69.4, 1, "moved to the ionisation energy"], [12.9, 26.0, 2], [14.7, 26.9, 1], [15.4, 71.2, 1], [16.4, 72.3, 1], [17.5, 64.3, 2], [17.7, 52.5, 1], [28.8, 15.5, 3], [29.3, 15.8, 1], [58.8, 60.7, 3], [66.5, 60.0, 2], [68.0, 60.6, 1], [87.1, 37.5, 1], [93.7, 37.2, 1]], "BEB_cross_section_Å²": {"12 eV": 0.0987, "15 eV": 1.48, "20 eV": 4.1, "30 eV": 7.49, "50 eV": 10.2, "70 eV": 10.7, "100 eV": 10.4, "200 eV": 8.27, "500 eV": 4.88, "1000 eV": 2.97}, "its_peak": {"eV": 73, "Å²": 10.7}, "BEB_rate_coefficient_for_Maxwellian_electrons_m³_per_s": {"kT = 2 eV": {"value": 1.9e-16, "with_the_methods'_highest_and_lowest_ionisation_energies": [1.9e-16, 2e-16]}, "kT = 3 eV": {"value": 1.9e-15, "with_the_methods'_highest_and_lowest_ionisation_energies": [1.9e-15, 2e-15]}, "kT = 5 eV": {"value": 1.4e-14, "with_the_methods'_highest_and_lowest_ionisation_energies": [1.4e-14, 1.4e-14]}, "kT = 10 eV": {"value": 7.5e-14, "with_the_methods'_highest_and_lowest_ionisation_energies": [7.5e-14, 7.5e-14]}}, "on_G₀W₀'s_levels": {"G₀W₀_levels_[binding_eV,kinetic_eV,electrons,make-up]": [[10.2, 67.7, 1, "100% Ru 4d"], [10.5, 42.4, 1, "38% Ru 4d, 37% Cl 3p"], [10.6, 44.3, 2, "72% Cl 3p, 28% Ru 4d"], [11.5, 22.2, 2, "98% Cl 3p"], [12.1, 22.6, 2, "99% Cl 3p"], [12.1, 26.2, 3, "86% Cl 3p"], [12.1, 69.3, 1, "100% Ru 4d"], [12.5, 26.2, 1, "98% Cl 3p"], [12.9, 70.5, 1, "100% Ru 4d"], [13.9, 30.0, 1, "72% Cl 3p, 20% Ru 4d"], [14.1, 51.4, 2, "72% Ru 4d, 28% Cl 3p"], [15.1, 43.0, 1, "47% Cl 3p, 46% Ru 4d"], [24.5, 15.8, 3, "95% Cl 3s"], [25.0, 15.8, 1, "85% Cl 3s"], [53.6, 60.7, 3, "100% Ru 4p", "DFT's"], [57.0, 60.6, 3, "100% Ru 4p", "DFT's"], [77.4, 37.6, 1, "99% Ru 4s", "DFT's"], [80.3, 37.6, 1, "99% Ru 4s", "DFT's"]], "BEB_cross_section_Å²": {"12 eV": 0.334, "15 eV": 2.22, "20 eV": 5.3, "30 eV": 9.1, "50 eV": 11.9, "70 eV": 12.4, "100 eV": 12.0, "200 eV": 9.45, "500 eV": 5.53, "1000 eV": 3.35}, "its_peak": {"eV": 70, "Å²": 12.4}, "BEB_rate_coefficient_for_Maxwellian_electrons_m³_per_s": {"kT = 2 eV": 3e-16, "kT = 3 eV": 2.7e-15, "kT = 5 eV": 1.8e-14, "kT = 10 eV": 9.2e-14}, "agreement": "Its first level, at 10.15 eV, is 1% below ωB97M-V's vertical ionisation energy without its spin–orbit shift. Its peak is 16% above that on Hartree–Fock's levels, and its rate at kT = 3 eV is 44% above theirs."}, "in_ωB97M-V": {"dipole_moment_D": 0.0, "mean_polarisability_Å³": 9.79}, "atoms_in_ωB97X-D3(BJ)_Å": "Ru 0.000 0.000 0.000; Cl 2.056 -0.325 0.815; Cl -2.056 0.324 -0.815", "run_times": ["ωB97X-D3(BJ) relaxations of a neutral species, with its vibrations, and its single points in four functionals and with spin–orbit coupling, and its ions at that structure, its Hartree–Fock orbitals and its dipole in small fields, in PySCF (3 atoms): 477 s on 4 vCPUs (AMD EPYC).", "ωB97X-D3(BJ) single points of a neutral and its cation, with the neutral's Hartree–Fock orbitals and G0W0 levels, in PySCF (3 atoms): 37 s on 4 vCPUs (Intel Xeon)."]}